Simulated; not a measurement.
{"formula": "Y2NiP2", "space_group": "P6_3/mmc", "property": "plasma frequency and Fermi velocity", "method": {"name": "r²SCAN", "program": "The DFT code and BoltzTraP2 26.3.1", "known_error": "In our tests on 28 metals, its plasma frequencies missed the measured ones by 13% in the median and were mostly too high, most of all in the magnets Fe and FeSn, at 1.7 and 2.6 times the measured."}, "notes": ["BoltzTraP2 interpolated the bands from 224 irreducible k-points. The sums over the Fermi surface are at 300 K, without spin–orbit coupling. The plasma frequency is Drude's, unscreened. All electrons are taken to have one mean free path λ, which isn't calculated. Correlations that make electrons heavier are left out."], "values": {"plasma_frequency_eV": 2.66, "rms_fermi_velocity_1e5_m_per_s": 4.02, "resistivity_times_mean_free_path_1e-16_ohm_m2": 30.1, "lowest_plasma_frequency_eV": 1.63, "highest_plasma_frequency_eV": 3.04, "resistivity_times_mean_free_path_along_best_axis_1e-16_ohm_m2": 22.9, "resistivity_times_mean_free_path_along_worst_axis_1e-16_ohm_m2": 80.3}, "structure": {"cell": {"a": 3.939, "c": 14.217}, "sites": [["Y", "4f", "1/3", "2/3", 0.6157], ["Ni", "2b", 0, 0, 0.25], ["P", "2a", 0, 0, 0], ["P", "2c", "1/3", "2/3", 0.25]], "relaxed_in": "r²SCAN", "starting_structure": "a calculated one from the Alexandria database"}, "ground_state": {"method": "r²SCAN", "program": "dft", "energy_above_hull_meV_per_atom": 17, "magnetic_order": "none"}, "notes_on_the_results": {"notes": ["The plasma frequency is 3.04 eV in the ab plane and 1.63 along c, with a root mean square of 2.66. On their own k-mesh, these sums have 0.32 states per eV and atom at the Fermi level.", "The resistivity times λ is 22.9 × 10⁻¹⁶ Ω m² in the ab plane and 80.3 along c, with a harmonic mean of 30.1."]}, "run_times": {"this_property": ["r²SCAN single point with band energies (10 atoms, 300 k-points, bands at 57 k-points): 16 s on 4 vCPUs (AMD EPYC).", "r²SCAN single point with band energies, 4 runs (10 atoms, 300 k-points): from 9 s (bands at 99 k-points) to 15 s (bands at 320 k-points) on 16 vCPUs (AMD EPYC), summing to 49 s.", "BoltzTraP2, band interpolation and Boltzmann transport, 3 runs (10 atoms, 6 bands): from 3 s (224 irreducible k-points) to 4 s (99 irreducible k-points) on 4 vCPUs (AMD EPYC), summing to 11 s.", "Together these used 15 vCPU-minutes."]}}